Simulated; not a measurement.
{"formula": "Nb3V3Rh2", "space_group": "R32", "property": "core-level shift in X-ray photoemission", "of": {"line": "Nb 3d", "reference": "niobium, in space group 229"}, "method": {"name": "r²SCAN without spin–orbit coupling, with a core electron lifted to the Fermi level on one atom in a supercell of 32 atoms, and the valence electrons relaxed (ΔSCF). Our own script subtracts the reference crystal's result", "program": "VASP 6.6.1", "known_error": "In our tests on 43 lines of metals it missed the measured shifts by 0.3 eV on average, and Pd's and Pt's in intermetallics were about 0.6 too high."}, "notes": ["A positive shift is a higher binding energy than the reference's. The initial-state part is from the level's depth in the ground state, and the screening part is positive where the hole is screened less well than in the reference. Satellites, vibrations and surfaces are left out.", "The level's depth is from the crystal's own cell, and the screening part from two runs of the supercell with the same settings, with the hole and without. There the hole's atom is a species of its own, and the others may have softer PAW files.", "The reference was calculated at its measured structure."], "structure": {"cell": {"a": 7.006, "c": 8.613}, "sites": [["Nb", "9d", 0.2534, 0, 0], ["V", "9e", 0.7543, 0, 0.5], ["Rh", "6c", 0, 0, 0.2533]], "relaxed_in": "r²SCAN", "starting_structure": "a calculated one from the Open Quantum Materials Database"}, "values": {"binding_energy_from_the_fermi_level_eV": 202.85, "binding_energy_shift_eV": 0.55, "initial_state_part_eV": 0.47, "screening_part_eV": 0.08, "counted_from": "the Fermi level", "reference_counted_from": "the Fermi level"}, "ground_state": {"method": "r²SCAN", "program": "our DFT code", "energy_above_hull_meV_per_atom": 43, "magnetic_order": "none"}, "run_times": {"this_property": ["VASP, r²SCAN ground state with its core levels, 2 runs: 19 s (1 atom, 23×23×23 k-mesh) and 2.4 min (8 atoms, 686 k-points) on 16 vCPUs.", "VASP, r²SCAN ΔSCF core-level binding energy from a ground state and a core-hole run, 2 runs (4×4×4 k-mesh): 7.2 min (27 atoms) and 21 min (32 atoms) on 16 vCPUs (AMD EPYC).", "Together these used 8.3 vCPU-hours.", "Its runs, timed or not, include those on its reference."]}}